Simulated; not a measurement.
{"formula": "CaFeGe2", "space_group": "P2_1/m", "property": "relaxed structure and formation energy", "method": {"name": "r²SCAN", "program": "dft", "known_error": "On magnetic metals in our tests, it missed measured formation enthalpies by 0.08 eV per atom and volumes by 2% on average. Its competing phases and elements may have used any of our builds. Put on one zero, their energies agreed within 0.13 meV per atom in nine of ten, but about one magnetic run in fifty ended in another state."}, "notes": ["A learned potential took the relaxation's first steps, and DFT finished it. No distortion of lower symmetry was looked for, except any that an order of spins or orbitals brings, so the crystal may be unstable against one.", "The hull is built from a list of measured and predicted phases of these elements, in the same method. Most of those were relaxed by a learned potential and then loosely by DFT, which in a few left the potential's cell as it was.", "In our tests the cohesive energies of 22 transition metals missed by 0.4 eV per atom on average, and a compound carries its elements' errors in proportion.", "The states at the Fermi level are averaged over about 0.1 eV.", "A label such as Ge1 counts that element's sites, in the structure's order.", "The formation energy is relative to fcc Ca, ferromagnetic bcc Fe and diamond Ge.", "r²SCAN puts the magnetic metals Cr, Fe and Co too low in energy beside many of their compounds, so one that has been made can seem unstable, most of all where that element is among its competing phases. In our tests, the formation energies of CoSb, Co₂P, Zr₂Co, HfCo₂, FeGe, FeSi and Cr₃Si lay about 0.1 to 0.2 eV per atom above measured ones, but those of Pt's alloys with Cr or Fe (CrPt₃, FePt, FePt₃ and Fe₃Pt) lay about as far below.", "A non-collinear magnetic order, of which none was calculated, may be lower.", "r²SCAN can give a metal moments that are too large, or that the real one lacks, and can choose the wrong order."], "values": {"formation_energy_eV_per_atom": -0.331, "energy_above_hull_meV_per_atom": 100, "cohesive_energy_eV_per_atom": 3.96, "band_gap_eV": 0.0, "states_at_fermi_level_per_eV_per_atom": 0.31, "unenhanced_sommerfeld_coefficient_mJ_per_K2_per_mol_of_atoms": 0.73, "density_g_per_cm3": 5.25, "volume_Å3_per_atom": 19.09, "magnetic_order": "antiferromagnetic", "kind_of_order_is_decided_in_this_method": true, "net_moment_μB_per_formula_unit": 0.0, "dimensions_of_bonding": 3, "is_polar": false, "nearest_neighbours_Å": {"Fe–Ge": 2.34, "Ca–Ge": 3.07}, "neighbours": {"Ca": "9 Ge at 3.07 to 3.33 Å, 5 Fe (2 at 3.35, 2 at 3.46 and 1 at 3.60 Å) and 2 Ca at 3.85 Å", "Fe": "5 Ge at 2.34 to 2.50 Å, 2 Fe at 3.17 Å and 4 Ca (2 at 3.35 and 2 at 3.46 Å)", "Ge1": "1 Fe at 2.42 Å, 2 Ge at 2.52 Å and 6 Ca (2 at 3.14, 2 at 3.18 and 2 at 3.33 Å)", "Ge2": "4 Fe (1 at 2.34, 2 at 2.44 and 1 at 2.50 Å), 2 Ge at 2.61 Å and 3 Ca (2 at 3.07 and 1 at 3.19 Å)"}, "lowest_mixture_of_other_formulas": [{"formula": "CaGe2", "space_group": "R-3m", "share_of_atoms": 0.5, "formation_energy_eV_per_atom": -0.56, "structure_is_from": "the Materials Project"}, {"formula": "Fe3Ge", "space_group": "Pm-3m", "share_of_atoms": 0.333, "formation_energy_eV_per_atom": -0.075, "structure_is_from": "the Materials Project"}, {"formula": "CaGe", "space_group": "Cmcm", "share_of_atoms": 0.167, "formation_energy_eV_per_atom": -0.757, "structure_is_from": "the Materials Project"}], "energy_above_that_mixture_meV_per_atom": 100}, "structure": {"cell": {"a": 4.575, "b": 3.991, "c": 8.513, "beta": 100.76}, "sites": [["Ca", "2e", 0.0721, 0.25, 0.1969], ["Fe", "2e", 0.3808, 0.25, 0.6187], ["Ge", "2e", 0.4718, 0.25, 0.9082], ["Ge", "2e", 0.8306, 0.25, 0.5247]], "relaxed_in": "r²SCAN", "before_relaxation": {"source": "a calculated one from the Alexandria database", "space_group": "P2_1/m", "cell": {"a": 4.5, "b": 4.205, "c": 8.163, "beta": 104.74}, "sites": [["Ca", "2e", 0.1079, 0.25, 0.2031], ["Fe", "2e", 0.3781, 0.25, 0.6054], ["Ge", "2e", 0.4494, 0.25, 0.897], ["Ge", "2e", 0.8128, 0.25, 0.5013]]}}, "notes_on_the_results": {"notes": ["No other structure of this formula was found to lie lower."]}, "run_times": {"relaxation_and_ground_state": ["The learned potential PET-OMat, first guess at the structure, which DFT may not use (8 atoms): 13 s on 4 vCPUs (AMD EPYC).", "r²SCAN single point, 2 runs (8 atoms): 15 s (60 k-points, spin-polarised) and 16 s (320 k-points, light settings) on 4 vCPUs (Intel Xeon).", "r²SCAN single point, 20 runs (spin-polarised): from 6 s (8 atoms, 320 k-points, light settings) to 64 s (16 atoms, 324 k-points) on 16 vCPUs, summing to 6.0 min.", "r²SCAN relaxation, 3 runs (spin-polarised): from 15 s (8 atoms, 270 k-points, 8 steps) to 64 s (16 atoms, 140 k-points, 6 steps) on 16 vCPUs, summing to 1.8 min.", "r²SCAN single point with band energies (16 atoms, 324 k-points, bands at 223 k-points, spin-polarised): 48 s on 16 vCPUs (Intel Xeon).", "Together these used 2.3 vCPU-hours."]}}